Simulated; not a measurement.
{"formula": "RhGe", "space_group": "P2_1/c", "property": "plasma frequency and Fermi velocity", "method": {"name": "r²SCAN", "program": "The DFT code and BoltzTraP2 26.3.1", "known_error": "In our tests on 28 metals, its plasma frequencies missed the measured ones by 13% in the median and were mostly too high, most of all in the magnets Fe and FeSn, at 1.7 and 2.6 times the measured."}, "notes": ["BoltzTraP2 interpolated the bands from 495 irreducible k-points. The sums over the Fermi surface are at 300 K, without spin–orbit coupling. The plasma frequency is Drude's, unscreened. All electrons are taken to have one mean free path λ, which isn't calculated. Correlations that make electrons heavier are left out."], "values": {"plasma_frequency_eV": 1.63, "rms_fermi_velocity_1e5_m_per_s": 3.97, "resistivity_times_mean_free_path_1e-16_ohm_m2": 78.5, "lowest_plasma_frequency_eV": 1.55, "highest_plasma_frequency_eV": 1.76, "resistivity_times_mean_free_path_along_best_axis_1e-16_ohm_m2": 75.7, "resistivity_times_mean_free_path_along_worst_axis_1e-16_ohm_m2": 81.7}, "structure": {"cell": {"a": 4.737, "b": 4.678, "c": 5.783, "beta": 114.45}, "sites": [["Rh", "4e", 0.1993, 0.1403, 0.3754], ["Ge", "4e", 0.2827, 0.6506, 0.5526]], "relaxed_in": "r²SCAN", "starting_structure": "a calculated one from the Alexandria database"}, "ground_state": {"method": "r²SCAN", "program": "dft", "energy_above_hull_meV_per_atom": 64, "magnetic_order": "none"}, "notes_on_the_results": {"notes": ["The plasma frequency is 1.76 eV at 5° from the normal to the bc plane, 1.56 at 5° from c and 1.55 along b, with a root mean square of 1.63. On their own k-mesh, these sums have 0.094 states per eV and atom at the Fermi level.", "The resistivity times λ is 75.7 × 10⁻¹⁶ Ω m² at 9° from the normal to the bc plane, 78.2 along b and 81.7 at 9° from c, with a harmonic mean of 78.5.", "The remaining notes are on the crystal's structure and ground state.", "The crystal lies 64 meV per atom above another structure of this formula, a measured one (COD 9008941) in space group Pnma."]}, "run_times": {"this_property": ["r²SCAN single point with band energies, 3 runs (8 atoms, 392 k-points): from 9 s (bands at 495 k-points) to 11 s (bands at 185 k-points) on 16 vCPUs, summing to 29 s.", "BoltzTraP2, band interpolation and Boltzmann transport, 2 runs (8 atoms, 4 bands): 2 s (185 irreducible k-points) and 3 s (495 irreducible k-points) on 4 vCPUs (Intel Xeon).", "Together these used 8.1 vCPU-minutes."]}}